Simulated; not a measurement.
{"film": "amorphous In–Ga–Zn oxide (In:Ga:Zn = 1:3:6)", "defect": "an oxygen vacancy", "method": "Plane-wave PAW DFT in VASP 6.6.1, with the potentials In_d, Ga_d_GW, Zn, O and H, at 450 eV, in a periodic amorphous cell of about 72 metal atoms, made self-consistent at the one k-point (¼, ¼, ¼). Each run begins with a rough one in PBEsol, which in a charged cell gives a BRMIX warning, as it starts from neutral atoms. Every run is a single point at a structure that r²SCAN relaxed in our DFT code, in a cell that a learned potential had quenched. A defect's structure is a minimum from a search about one site. It needn't be the lowest there, nor its charge the stable one. The cell has one defect for about 100 O, and a uniform background cancels any charge. Its O are matched to the perfect film's by the least movement, which also names any vacant site, and a distance from the defect is from the nearest of that site and its H. r²SCAN and LAK are meta-GGAs, and HSE06 is a screened hybrid. A shift is a core electron's binding energy, as XPS sees it, less its element's mean in the perfect cell. An initial-state shift has no hole, and is that of the depth of r²SCAN's 1s level, for the metals too. A shift with the hole comes from the cost in total energy of taking an electron from one atom's O 1s, In 3d, Ga 2p or Zn 2p shell and out of the cell, while the valence electrons relax, without spin, and the atoms and the other core electrons are held. That cost less the 1s level's depth is set against its mean over eight O, or two atoms of that metal, drawn at random from the perfect cell, and the difference is added to the initial-state shift. A defect's cell is aligned with the perfect one on the levels of the half of the atoms that lie furthest from the defect. The atoms described are any hydroxyl's O, the nearest metal to any H on metal and, where electrons are trapped, the nearby metal or pair of metals whose spheres gain most s electrons in r²SCAN. Beside an H, those must also match the metals that hold the electrons in our DFT code. If that leaves no O or no metal, the most changed one is added, which is that within 4 Å whose 1s level the defect moves most, up or down. In, Ga and Zn count as bonded to O within 2.65, 2.35 and 2.5 Å, and to H within 2.45, 2.2 and 2.25, and H to O within 1.3.", "film's_making": "The film is modelled by 8 cubic, periodic and stoichiometric cells of 154 atoms, with no surface and no hydrogen of their own. A learned potential cooled each from a melt, at 10 K/ps from 1,900 to 700 K, at no pressure. r²SCAN relaxed the cells to zero pressure, though a cube keeps a shear stress of about 1 GPa, and aged them: it put a vacancy (neutral, and +2) or a proton at each O, or a hydride beside each metal atom, relaxed, undid that and relaxed again, and kept any form that was over 0.04 eV lower with no O–O or metal–metal bond. A wider search can still find lower ones. A sputtered or ALD film isn't made so, and its structure may differ.", "known_errors": "An initial-state shift can have the wrong sign beside a defect: in our first 450 or so defects, r²SCAN's hole added 0.4 to 1.0 eV at a hydroxyl, and took 0.3 to 1.0 eV from a metal with trapped electrons, 0.2 ± 0.1 from a hydride's metal and 0.1 ± 0.2 from an O beside a vacancy. Beside a charged defect that was alone, with no free carriers, the shifts would be roughly 0.2 eV higher for each positive charge and lower for each negative one, which can be 100% of them, and that isn't added. The few drawn atoms leave the zero of the shifts with a hole unsure by about 0.04 eV, or 8% of a shift of 0.5 eV. In five defects' cells, a cutoff of 600 eV or four k-points moved r²SCAN's shifts by at most 0.01 eV, or 2% of their mean size. Between gases, such shifts were within about 5% of those of PySCF with all electrons, though each metal had only two or three gases. No larger cell was tried, and no second code has repeated a film.", "lab_check": "Against hydroxyls' measured O 1s shifts in eight crystalline hydroxides and oxyhydroxides, r²SCAN's were 14% (0.16 eV) off on average, mostly too small, which passes our bar of 25%. LAK's and HSE06's were 12% off. In amorphous InGaZnO₄, ZnGa₂O₄ and ZnAl₂O₄, seven separations of O 1s from a metal's line, less the same in that metal's own oxide, were 92% (0.23 eV) off in r²SCAN, which misses that bar, though the sources themselves scatter by 0.1 to 0.3 eV. The shifts of metal–metal bonds in GaSe and InSe had the right sign and were 33% too small, but are too few for a test. No shift at a vacancy or a hydride was checked.", "series": "XPS shifts: oxygen vacancies in amorphous In–Ga–Zn oxide (In:Ga:Zn = 1:3:6)", "cell": {"name": "cell 5, site 132", "atoms_with_no_defect": "In7 Ga21 Zn42 O84", "side_Å": 12.36, "film's_density_g/cm³": 5.44}, "charge": "0", "metals_about_the_vacant_site_in_the_perfect_film": "InGaZn2", "atoms_within_4_Å_of_the_defect_or_described_below,_by_their_numbers_in_this_cell,_xyz_in_Å": "the vacant site: 0.00 0.00 0.00; Zn 63: 0.09 -0.12 1.57; Zn 48: 1.02 -1.21 -0.54; In 6: 0.55 1.49 -1.54; Ga 26: -2.30 0.60 -0.21; O 82: -1.40 0.79 -1.88; O 148: -1.93 0.54 1.61; Zn 68: -1.43 -2.35 0.20; O 116: 1.56 -0.52 -2.32; O 81: 2.19 1.88 -0.27; O 109: -2.77 -1.15 -0.57; O 114: 0.12 -2.98 -0.87; O 75: 0.43 1.66 2.60; O 98: -0.27 3.22 -0.33; O 96: 0.14 -1.10 3.29; Zn 65: 1.84 2.55 1.55; O 137: 2.68 -0.97 2.15; O 117: 2.83 -2.40 -0.42; Zn 62: -2.52 -0.69 -2.67; Zn 41: -1.47 2.20 2.63; O 76: -3.25 2.21 -0.33", "atoms": [{"line": "O 1s of atom 82", "is": "the most changed O within 4 Å", "neighbours_(and_how_many_O_each_metal_has)": "Ga at 1.90 Å (4 O), Zn at 2.02 Å (4 O), In at 2.10 Å (5 O), Zn at 2.41 Å (5 O)", "from_the_defect_Å": 2.47, "in_the_perfect_film": "Zn at 1.97 Å (4 O), Ga at 2.02 Å (5 O), Zn at 2.10 Å (5 O), In at 2.16 Å (6 O)", "moved_from_there_Å": 0.24, "initial-state_shift_in_r²SCAN_eV": 0.11, "of_which_the_change_from_the_perfect_film_eV": 0.45, "shift_with_the_hole_eV": {"r²SCAN": -0.14, "LAK": -0.15, "HSE06": -0.16}}, {"line": "Zn 2p of atom 48", "is": "a metal with a share of the trapped electrons", "neighbours": "O at 1.98, 2.01 and 2.16 Å; nearest metal Zn at 2.55 Å", "from_the_defect_Å": 1.67, "in_the_perfect_film": "O at 1.92, 1.95, 1.97 and 2.02 Å; nearest metal Zn at 2.96 Å", "moved_from_there_Å": 0.36, "s_electrons_gained_in_r²SCAN": 0.07, "initial-state_shift_in_r²SCAN_eV": 0.76, "of_which_the_change_from_the_perfect_film_eV": 0.6, "shift_with_the_hole_eV": {"r²SCAN": 0.0, "LAK": -0.01, "HSE06": -0.08}}, {"line": "Zn 2p of atom 63", "is": "a metal with a share of the trapped electrons", "neighbours": "O at 1.98, 2.09 and 2.12 Å; nearest metal Zn at 2.55 Å", "from_the_defect_Å": 1.58, "in_the_perfect_film": "O at 1.90, 1.92, 1.99 and 2.08 Å; nearest metal Zn at 2.83 Å", "moved_from_there_Å": 0.39, "s_electrons_gained_in_r²SCAN": 0.06, "initial-state_shift_in_r²SCAN_eV": 0.65, "of_which_the_change_from_the_perfect_film_eV": 0.7, "shift_with_the_hole_eV": {"r²SCAN": -0.05, "LAK": -0.05, "HSE06": -0.13}}], "other_atoms_within_4_Å": {"columns": "the atom (and its neighbours), its distance from the defect in Å, its initial-state shift in r²SCAN, and the change in that from the perfect film, in eV", "rows": ["In 6 (5 O, was 6 O) 2.21 0.46 0.28", "Ga 26 (4 O, was 5 O) 2.38 0.20 0.27", "O 148 (GaZn3) 2.57 0.32 0.43", "Zn 68 (4 O) 2.75 0.40 0.08", "O 116 (InGaZn2) 2.84 -0.15 0.00", "O 81 (InGaZn) 2.90 -0.19 0.14", "O 109 (GaZn3) 3.05 -0.23 -0.01", "O 114 (Zn4) 3.11 0.08 -0.19", "O 75 (GaZn3) 3.12 0.27 -0.04", "O 98 (InGa2) 3.25 0.26 0.03", "O 96 (InGaZn) 3.48 -0.34 -0.20", "Zn 65 (4 O) 3.50 -0.28 -0.01", "O 137 (Ga3) 3.57 -0.01 -0.25", "O 117 (Ga2Zn2) 3.73 0.31 -0.18", "Zn 62 (4 O) 3.73 0.10 0.13", "Zn 41 (4 O) 3.73 0.23 -0.02", "O 76 (Ga2Zn) 3.94 0.28 0.27"]}, "initial-state_shifts_in_r²SCAN_of_the_cell's_83_O": {"mean_change_from_the_perfect_film_of_the_12_within_4_Å_eV": 0.04, "greatest_eV": {"here": 1.12, "at_the_same_sites_in_the_perfect_film": 1.12}, "number_over_+0.8_eV": {"here": 2, "at_the_same_sites_in_the_perfect_film": 2}}, "mean_seconds_for_one_hole_on_16_vCPUs,_with_the_last_two_starting_from_r²SCAN's_orbitals": {"the start in PBEsol": 179, "r²SCAN": 245, "LAK": 292, "HSE06": 2184}, "run_times": ["r²SCAN ground state, with core levels and field gradients, in VASP, 2 runs (153 to 154 atoms): 549 to 779 s each on 16 vCPUs (AMD EPYC).", "single points with a core hole in r²SCAN, then LAK, then HSE06, in VASP, 3 runs (153 atoms): 2,028 to 4,042 s each on 16 vCPUs (AMD EPYC, Intel Xeon).", "LAK ground state, with core levels and field gradients, in VASP (153 atoms): 378 s on 16 vCPUs (AMD EPYC).", "HSE06 ground state, with core levels and field gradients, in VASP (153 atoms): 2,276 s on 16 vCPUs (AMD EPYC)."]}